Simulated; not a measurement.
{"formula": "Er2CoAl3", "space_group": "P6_3/mmc", "property": "altermagnetism and spin splitting", "method": {"name": "r²SCAN", "program": "our DFT code", "known_error": "Its classing of a given order agreed with a second analysis for all 137 antiferromagnets in our tests, so it is as sure as the calculated order and structure."}, "notes": ["The class leaves out the moments of the 4f electrons that are held in the core, and so holds only while those have no order of their own.", "The remaining notes are on the crystal's structure and ground state.", "Er is calculated as trivalent, with its 4f electrons held in the core, so their moment and levels are left out. Its PAW file is pslibrary's, regenerated with an added f projector that was set by agreement with VASP.", "r²SCAN can give a metal moments that are too large, or that the real one lacks, and can choose the wrong order."], "caution": "The crystal's structure or ground state is in some doubt; see the notes after the results.", "structure": {"cell": {"a": 5.429, "c": 8.592}, "sites": [["Er", "4f", "1/3", "2/3", 0.0582], ["Co", "2a", 0, 0, 0], ["Al", "6h", 0.8364, 0.6728, 0.25]], "relaxed_in": "r²SCAN", "starting_structure": "a calculated one from the Materials Project"}, "values": {"is_altermagnet_without_4f_moments": false, "largest_spin_moment_within_a_sphere_without_4f_moments_μB": 1.23, "best_other_order_less_best_altermagnet_meV_per_magnetic_atom": -37}, "ground_state": {"method": "r²SCAN", "program": "our DFT code", "energy_above_hull_meV_per_atom": 0, "magnetic_order_without_4f_moments": "antiferromagnetic"}, "notes_on_the_results": {"notes": ["In the calculated order, spins are opposed in all of the Co–Co pairs at 4.30 Å and in 2/3 at 5.43 Å. The real crystal's pattern can be another.", "It isn't an altermagnet, since a translation takes one spin's atoms to the other's, which makes the two spins' bands the same at every k-point. Of the orders that were searched, the best altermagnet lies 37 meV per Co higher. That compares the best order of each sort on the structure and k-points of the search's rougher runs, and so leaves out what each gains by relaxing.", "The remaining notes are on the crystal's structure and ground state.", "Learned potentials relaxed some other structures of this formula and put them higher, and DFT didn't calculate them, so one may still be lower.", "A non-collinear magnetic order, of which none was calculated, is likely to be lower.", "In its magnetic order, a distortion strains the crystal by up to 0.3%, which is averaged out in the structure that is given."]}}